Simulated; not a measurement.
{"formula": "Rb3CeBi2Te6", "space_group": "C2/m", "property": "altermagnetism and spin splitting", "method": {"name": "r²SCAN+rVV10", "program": "dft", "known_error": "Its classing of a given order agreed with a second analysis for all 137 antiferromagnets in our tests, so it is as sure as the calculated order and structure."}, "notes": ["These values belong to the calculated collinear order, which may well not be the real one, and another order would have others.", "The values leave out spin–orbit coupling.", "The remaining notes are on the crystal's structure and ground state.", "r²SCAN leaves the 4f electron of trivalent Ce at the Fermi level, which can make an insulator a metal. A partly filled 4f shell has several states in r²SCAN, and a calculation can end in one that is up to 0.1 eV per atom above the lowest.", "The ground state's band edges weren't searched for again with spin–orbit coupling, so its gap with that may be too wide. The ground state's two gaps alone don't show whether spin–orbit coupling has inverted the bands.", "With spin–orbit coupling a gap in r²SCAN+rVV10 is usually too narrow, unless the bands are inverted, so it needn't be nearer the real one than the gap without.", "r²SCAN+rVV10 can choose the wrong magnetic order, or give one to a crystal that really has none."], "caution": "The crystal's structure or ground state is in some doubt; see the notes after the results.", "values": {"is_altermagnet": false, "largest_spin_moment_within_a_sphere_μB": 1.05}, "structure": {"cell": {"a": 7.978, "b": 13.819, "c": 8.86, "beta": 107.48}, "sites": [["Rb", "2a", 0, 0, 0], ["Rb", "4g", 0, 0.3345, 0], ["Ce", "2d", 0, 0.5, 0.5], ["Bi", "4h", 0, 0.1668, 0.5], ["Te", "4i", 0.23, 0, 0.7058], ["Te", "8j", 0.2382, 0.3307, 0.7063]], "relaxed_in": "r²SCAN+rVV10", "starting_structure": "a calculated one from the Alexandria database"}, "ground_state": {"method": "r²SCAN+rVV10", "program": "dft", "energy_above_hull_meV_per_atom": 6, "magnetic_order": "antiferromagnetic", "kind_of_order_is_decided_in_this_method": false}, "notes_on_the_results": {"notes": ["In the calculated order, spins are opposed in 2/3 of the Ce–Ce pairs at 7.98 Å and in none at 8.86 Å. The real crystal's pattern can be another.", "It isn't an altermagnet, since a translation takes one spin's atoms to the other's, which makes the two spins' bands the same at every k-point. None of the orders that were searched is one.", "The remaining notes are on the crystal's structure and ground state.", "The magnetic order is undecided, since the states that were compared may fill their orbitals differently.", "Beside the open 4f shell of trivalent Ce, the gap in r²SCAN+rVV10 usually opens at the 4f levels, and one of this size was typically a third of HSE06's in our tests."]}}